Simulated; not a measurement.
{"formula": "Y8P3Se4S", "space_group": "R-3m", "property": "electric field gradients and quadrupole couplings", "method": {"name": "r²SCAN", "program": "dft", "known_error": "In our tests on 74 crystals, 83 quadrupole couplings of various elements lay typically 10% from the measured ones, and within 25% four times in five, though small ones can be far off."}, "notes": ["The gradients are for atoms at rest. Vzz is the tensor's principal value of largest size. A coupling is the size of eQVzz/h, for the isotope's tabulated quadrupole moment Q (Stone, IAEA, INDC(NDS)-0833, 2021). A site's number counts its element's sites in the structure's order."], "caution": "Some of these results are doubtful; see the notes after them.", "structure": {"cell": {"a": 8.018, "c": 20.042}, "sites": [["Y", "6c", 0, 0, 0.2424], ["Y", "18h", 0.1645, 0.8355, 0.0908], ["P", "9d", 0.5, 0, 0.5], ["Se", "3a", 0, 0, 0], ["Se", "9e", 0.5, 0, 0], ["S", "3b", 0, 0, 0.5]], "relaxed_in": "r²SCAN", "starting_structure": "a calculated one from the Alexandria database"}, "values": {"sites": {"Y1": {"Vzz_1e21_V_per_m2": 0.31, "asymmetry": 0.0}, "Y2": {"Vzz_1e21_V_per_m2": 3.01, "asymmetry": 0.18}, "P": {"Vzz_1e21_V_per_m2": -0.38, "asymmetry": 0.28}, "Se1": {"Vzz_1e21_V_per_m2": 0.44, "asymmetry": 0.0}, "Se2": {"Vzz_1e21_V_per_m2": 1.44, "asymmetry": 0.33}, "S": {"Vzz_1e21_V_per_m2": 0.45, "asymmetry": 0.0, "Vzz_axis": "along c", "isotope": "33S", "quadrupole_coupling_size_MHz": 0.758, "highest_NQR_line_MHz": 0.379}}}, "ground_state": {"method": "r²SCAN", "program": "dft", "energy_above_hull_meV_per_atom": 0, "magnetic_order": "none"}, "notes_on_the_results": {"notes": ["By Löwdin's projections, S's p orbital along the axis of Vzz holds 1.59 electrons, and the two across it 1.58 each on average. These counts move charge from anions to cations, so they compare only between sites with like neighbours, and to about 0.03 electron. In our tests an imbalance of under 0.2 electron followed the gradient poorly.", "At Y1, Y2, P, Se1 and Se2, a coarser mesh of k-points may change the gradient by up to a quarter, or by 0.04 × 10²¹ V/m² where it is small."]}, "run_times": {"this_property": ["r²SCAN single point with electric field gradients (16 atoms, 8×8×8 k-mesh): 17 s on 16 vCPUs (AMD EPYC).", "r²SCAN single point with electric field gradients (16 atoms, 6×6×6 k-mesh): 27 s on 4 vCPUs (AMD EPYC).", "r²SCAN single point (16 atoms, 700 k-points): 28 s on 16 vCPUs (AMD EPYC).", "Together these used 14 vCPU-minutes."]}}